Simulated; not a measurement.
{"material": "amorphous B₅₈Si₂₀Al₁₆P₆ oxide", "family": "silicate glasses and oxynitrides", "design": {"base": "B", "second": "Si", "second_percent": 20, "third": "Al", "third_percent": 16, "fourth": "P", "fourth_percent": 6, "nitrogen": 0}, "nominal_atomic_percent": {"Al": 6.02, "B": 21.8, "O": 62.41, "P": 2.26, "Si": 7.52}, "method": "One cell of this glass, which learned potentials quenched from the melt and DFT then relaxed. One cell's values scatter about the glass's. Springs kept the hot anions from pairing. So fast a quench leaves more disorder than a real glass has, and the composition may really crystallise or unmix. VASP then calculated the cells in r²SCAN+rVV10 at one k-point, without spin. A cell counts as relaxed if no force is over 0.15 eV/Å. A learned potential proposes how the ions follow a strain or a field, and directions in which it slides are pinned. That can leave one cell's modulus a fifth too high. The moduli are Voigt's averages, an upper bound. Neighbours are counted within 1.32 times the cation's usual distance to its three nearest anions, and their means are over the cations. The mean bond length averages each kind of bond's median. The formation energy is from the elements' crystals and molecules, whose runs had their own cutoff and k-meshes, with no correction. The electrons' responses are plain r²SCAN's. The spectrum is of independent electrons on a finer mesh, with the empty bands raised by HSE06's shift. Tauc's line is fitted where α is 30,000 to 200,000 per cm, and no gap is given where it ends well below the cells' lowest transitions. The index is at 633 nm, from ε∞ in a finite field, with that spectrum's dispersion.", "check_against_measurements": {"summary": "Against measurements on dense films and bulk glasses of oxides and oxynitrides, this method's mean error, and its root-mean-square error in a change, were: density 1% low and 5% (45 cases); Young's modulus 18% low and 21% (29 cases); index 1% high and 3% (34 cases); dielectric constant κ 3% low and 37% (76 cases); Tauc gap 13% low and 23% (31 cases, and 1 with no value). Over amorphous materials of all sorts, they were 1% high and 2% for 50 bond lengths, and 1% high and 13% for 53 coordination numbers. No formation energy or thermal conductivity was compared.", "properties": {"density": {"bar": "met", "least_change_taken_as_resolved": "12%"}, "Young's modulus": {"bar": "missed, with an error in a change of 21% (23% among films), against a bar of 11% and 64% for predicting no change", "least_change_taken_as_resolved": "26%"}, "refractive index": {"bar": "missed, with an error in a change of 4.1% among films, against a bar of 3.5% and 19% for predicting no change", "least_change_taken_as_resolved": "7%"}, "dielectric constant κ": {"bar": "missed, with an error in a change of 37% (45% among films), against a bar of 15% and 90% for predicting no change", "least_change_taken_as_resolved": "57%"}, "Tauc gap": {"bar": "missed, with an error in a change of 23%, against a bar of 9% and 39% for predicting no change", "least_change_taken_as_resolved": "26%"}, "mean bond length": {"bar": "missed, with an error in a change of 2.7% among films, against a bar of 2% and 22% for predicting no change", "least_change_taken_as_resolved": "4%"}, "mean coordination number": {"bar": "missed, with an error in a change of 13% (15% among films), against a bar of 10% and 69% for predicting no change", "least_change_taken_as_resolved": "17%"}}}, "atoms_in_the_cell": {"Al": 6, "B": 22, "O": 63, "P": 2, "Si": 8}, "density_g_per_cm3": 2.173, "youngs_modulus_gpa": 45.2, "mean_coordination": 3.447, "mean_bond_length_angstrom": 1.511, "formation_energy_ev_per_atom": -2.718, "static_dielectric_constant": 4.105, "refractive_index": 1.498, "tauc_gap_ev": 7.528, "bulk_modulus_gpa": 24.673, "shear_modulus_gpa": 18.917, "electronic_dielectric_constant": 2.219, "hse06_gap_between_levels_at_gamma_ev": 6.67, "failures": [], "structure_from_the_learned_potential": {"cubic_cell_side_angstrom": 10.825, "positions_angstrom": {"Al": [[5.41, 0.321, 10.118], [8.032, 8.005, 5.087], [8.927, 4.916, 0.221], [4.346, 7.257, 0.066], [9.746, 8.089, 9.92], [7.58, 9.59, 8.95]], "B": [[6.507, 3.547, 4.954], [9.604, 2.19, 0.235], [9.44, 2.51, 8.6], [4.785, 8.839, 8.613], [10.682, 8.266, 1.851], [2.38, 4.148, 4.677], [2.236, 8.288, 2.872], [10.539, 6.732, 5.088], [7.694, 7.007, 7.759], [0.28, 9.497, 7.755], [8.729, 4.843, 7.88], [8.672, 7.017, 2.418], [0.372, 5.546, 9.502], [4.598, 9.061, 2.121], [3.832, 8.773, 6.292], [2.064, 0.115, 8.482], [0.662, 5.365, 3.281], [3.339, 10.805, 4.855], [0.096, 5.672, 7.076], [2.548, 0.977, 2.706], [7.688, 1.435, 4.828], [4.09, 1.783, 8.13]], "O": [[9.309, 1.128, 1.058], [5.18, 8.22, 1.233], [4.221, 7.839, 9.274], [2.701, 6.805, 0.662], [9.483, 8.075, 2.544], [7.233, 4.349, 0.037], [6.933, 4.816, 4.675], [2.818, 2.286, 10.809], [6.966, 0.61, 10.766], [3.238, 9.005, 2.337], [5.027, 1.578, 9.04], [1.356, 4.339, 3.791], [5.2, 3.247, 4.766], [2.497, 7.195, 3.699], [8.688, 0.674, 5.335], [0.66, 6.314, 6.034], [5.093, 6.681, 3.979], [9.755, 3.461, 0.656], [10.741, 8.156, 0.525], [3.24, 5.13, 5.044], [8.63, 6.114, 1.446], [6.937, 1.022, 3.767], [5.129, 3.313, 0.874], [1.831, 0.538, 1.626], [1.621, 0.137, 9.797], [8.696, 9.627, 10.381], [3.987, 10.762, 0.201], [3.307, 9.512, 5.269], [9.619, 1.93, 7.396], [7.451, 2.671, 5.382], [5.823, 9.589, 9.244], [7.679, 5.66, 8.098], [6.152, 5.102, 2.185], [0.802, 5.487, 8.24], [9.657, 5.178, 6.924], [9.968, 6.005, 9.929], [0.934, 8.559, 2.642], [1.31, 5.03, 10.417], [10.238, 10.145, 6.914], [4.31, 2.756, 7.178], [3.413, 2.08, 2.536], [7.798, 10.055, 2.031], [4.429, 9.317, 7.386], [3.791, 7.419, 6.121], [9.743, 1.827, 9.728], [7.164, 9.342, 4.522], [5.275, 10.017, 2.832], [10.753, 8.5, 8.576], [1.583, 9.977, 7.669], [10.502, 6.036, 3.891], [4.23, 0.853, 5.381], [5.109, 5.66, 10.807], [8.103, 7.868, 8.799], [2.922, 1.048, 8.001], [0.799, 5.693, 1.914], [7.874, 10.772, 7.771], [8.918, 3.784, 8.736], [2.594, 2.897, 5.132], [2.89, 4.463, 1.447], [7.295, 7.474, 6.578], [9.705, 7.717, 5.337], [2.441, 0.328, 3.879], [7.683, 6.926, 3.498]], "P": [[1.938, 5.537, 0.893], [5.938, 4.642, 0.721]], "Si": [[8.232, 10.791, 0.676], [6.815, 10.283, 3.299], [2.551, 0.654, 0.17], [3.633, 6.65, 4.715], [9.108, 0.457, 6.884], [4.081, 2.445, 5.623], [3.559, 2.987, 1.209], [6.412, 5.869, 3.591]]}}, "structure_relaxed_by_dft": {"cubic_cell_side_angstrom": 10.899, "positions_angstrom": {"Al": [[5.456, 0.277, 10.17], [8.007, 8.053, 5.152], [9.008, 4.912, 0.323], [4.285, 7.318, 10.898], [9.773, 8.147, 9.991], [7.618, 9.565, 8.996]], "B": [[6.587, 3.491, 4.868], [9.589, 2.115, 0.198], [9.402, 2.493, 8.638], [4.797, 8.924, 8.646], [10.764, 8.264, 1.847], [2.397, 4.211, 4.767], [2.279, 8.317, 2.859], [10.607, 6.899, 5.201], [7.72, 7.008, 7.819], [0.307, 9.594, 7.845], [8.819, 4.888, 7.97], [8.793, 6.981, 2.529], [0.343, 5.628, 9.664], [4.582, 9.126, 2.067], [3.875, 8.894, 6.315], [2.13, 0.092, 8.555], [0.693, 5.457, 3.392], [3.413, 0.026, 4.843], [0.122, 5.885, 7.239], [2.642, 1.035, 2.686], [7.725, 1.346, 4.839], [4.195, 1.724, 8.156]], "O": [[9.339, 1.04, 1.031], [5.131, 8.254, 1.185], [4.147, 7.976, 9.313], [2.687, 6.813, 0.657], [9.565, 8.075, 2.548], [7.28, 4.556, 0.02], [7.109, 4.655, 4.367], [2.957, 2.349, 10.853], [6.951, 0.562, 0.036], [3.224, 9.094, 2.304], [5.163, 1.525, 9.044], [1.363, 4.411, 3.898], [5.242, 3.342, 4.829], [2.636, 7.243, 3.687], [8.709, 0.57, 5.37], [0.645, 6.56, 6.191], [5.201, 6.605, 4.166], [9.745, 3.385, 0.629], [10.785, 8.186, 0.511], [3.205, 5.218, 5.188], [8.802, 5.96, 1.681], [6.985, 0.944, 3.759], [5.211, 3.47, 0.893], [1.896, 0.642, 1.6], [1.617, 0.286, 9.837], [8.678, 9.629, 10.464], [3.987, 10.83, 0.118], [3.35, 9.646, 5.302], [9.523, 1.936, 7.415], [7.464, 2.583, 5.374], [5.871, 9.619, 9.3], [7.716, 5.654, 8.117], [6.085, 5.442, 2.053], [0.822, 5.733, 8.417], [9.789, 5.309, 7.087], [9.985, 6.024, 10.077], [0.958, 8.51, 2.634], [1.239, 5.035, 10.583], [10.463, 10.365, 6.981], [4.343, 2.735, 7.227], [3.531, 2.125, 2.522], [7.845, 10.025, 2.061], [4.512, 9.41, 7.405], [3.813, 7.539, 6.151], [9.663, 1.764, 9.753], [7.095, 9.343, 4.541], [5.29, 10.07, 2.771], [10.709, 8.618, 8.621], [1.661, 9.94, 7.838], [10.651, 6.178, 4.015], [4.314, 0.908, 5.353], [5.081, 5.738, 10.725], [8.133, 7.849, 8.878], [3.054, 0.941, 8.038], [0.837, 5.744, 2.006], [7.987, 10.69, 7.793], [8.984, 3.799, 8.781], [2.66, 2.947, 5.166], [2.895, 4.486, 1.478], [7.303, 7.506, 6.651], [9.692, 7.833, 5.401], [2.533, 0.367, 3.847], [7.747, 6.966, 3.568]], "P": [[1.929, 5.554, 0.948], [5.951, 4.823, 0.647]], "Si": [[8.239, 10.785, 0.702], [6.82, 10.284, 3.292], [2.594, 0.732, 0.132], [3.692, 6.695, 4.789], [9.174, 0.417, 6.917], [4.141, 2.485, 5.656], [3.653, 3.055, 1.206], [6.488, 5.885, 3.557]]}}, "run_times": ["melt and quench on the learned potential PET-MAD-S 1.6 (with VASP's single points, to correct its pressure), 6 runs (98 to 101 atoms): 3,365 to 6,666 s each on 4 vCPUs (AMD EPYC, Intel Xeon).", "r²SCAN+rVV10 relaxation in VASP, 6 runs (98 to 101 atoms): 336 to 2,295 s each on 16 vCPUs (AMD EPYC, Intel Xeon).", "r²SCAN response to a field in VASP, 4 runs (98 to 101 atoms): 1,276 to 1,841 s each on 16 vCPUs (AMD EPYC).", "r²SCAN+rVV10 force constants in VASP, 4 runs (98 to 101 atoms): 421 to 746 s each on 16 vCPUs (AMD EPYC, Intel Xeon).", "r²SCAN+rVV10 elastic constants in VASP, 6 runs (98 to 101 atoms): 713 to 2,201 s each on 16 vCPUs (AMD EPYC).", "HSE06 levels in VASP, 4 runs (98 to 101 atoms): 115 to 181 s each on 16 vCPUs (AMD EPYC, Intel Xeon).", "r²SCAN optical spectrum in VASP, 4 runs (98 to 101 atoms): 588 to 1,001 s each on 16 vCPUs (AMD EPYC).", "r²SCAN response to a field in VASP (again, by damped steps, as the Born charges had missed their sum rule), 2 runs (98 to 101 atoms): 1,782 to 2,513 s each on 16 vCPUs (AMD EPYC)."]}